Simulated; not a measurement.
{"formula": "Sr3Ta2O2N4", "space_group": "I4/mmm", "property": "band gap", "method": {"name": "HSE06, without phonons or spin–orbit coupling, but for the values that name the coupling", "program": "dft", "known_error": "In our tests on 27 semiconductors to which it gave under 1 eV, HSE06 missed the measured gap by 0.2 eV on average."}, "notes": ["The change that spin–orbit coupling makes to the gap is from HSE06 made self-consistent with it.", "Coordinates of k are in the reciprocal axes of the conventional cell."], "caution": "Some of these results are doubtful; see the notes after them.", "structure": {"cell": {"a": 4.048, "c": 20.429}, "sites": [["Sr", "2a", 0, 0, 0], ["Sr", "4e", 0, 0, 0.1795], ["Ta", "4e", 0, 0, 0.3961], ["O", "4e", 0, 0, 0.3026], ["N", "8g", 0, 0.5, 0.088]], "relaxed_in": "r²SCAN", "starting_structure": "a calculated one from the Alexandria database"}, "values": {"band_gap_eV": 0.2, "gap_type": "direct", "valence_top_at": "zone-boundary point k = (0.5, 0.5, 0)", "conduction_bottom_at": "zone-boundary point k = (0.5, 0.5, 0)", "least_direct_gap_eV": 0.2, "band_gap_with_spin_orbit_eV": 0.19, "least_direct_gap_with_spin_orbit_eV": 0.19}, "ground_state": {"method": "r²SCAN", "program": "dft", "energy_above_hull_meV_per_atom": 99, "band_gap_eV": 0.0, "band_gap_with_spin_orbit_eV": 0.0, "magnetic_order": "none"}, "notes_on_the_results": {"notes": ["In so narrow a gap the coupling may have inverted the bands, which this calculation doesn't check.", "The remaining notes are on the crystal's structure and ground state.", "The ground state's bands, in r²SCAN, touch or overlap only slightly, and that functional can close a real gap."]}, "run_times": {"this_property": ["HSE06 single point with band energies, 4 runs (11 atoms, 147 k-points): from 21 s (bands at 4 k-points) to 24 s (bands at 7 k-points) on 16 vCPUs (AMD EPYC), summing to 90 s.", "HSE06 single point (11 atoms, 147 k-points): 14 s on 16 vCPUs (AMD EPYC).", "HSE06+SOC single point with band energies, 4 runs (11 atoms, 147 k-points): from 2.3 min (bands at 2 k-points) to 2.8 min (bands at 7 k-points) on 16 vCPUs, summing to 10 min.", "Together these used 3.2 vCPU-hours."]}}